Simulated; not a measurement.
{"formula": "GeO", "space_group": "Pca2_1", "property": "point defect", "of": {"defect": "Cl on O's site"}, "method": {"name": "r²SCAN+rVV10 supercell at one k-point, searched from several starting structures in PBEsol, relaxed in VASP, given its energies by single points in our DFT code, corrected for its size, and set against HSE06's band edges", "program": "VASP 6.6.1 for the supercells' structures, with our DFT code for their energies, our DFT code for the band edges and the permittivity, and pydefect 0.10.1 for the correction", "known_error": "Twenty donors' levels were 0.15 eV from measured ones on average, but the seven deeper than 0.1 eV were 0.4 off and the worst 1.4; formation energies were 0.5 eV off for Schottky and Frenkel pairs, nearly all in halides, and a like calculation of neutral oxygen vacancies was 0.8 eV off. All those tests but the oxygen vacancies' had VASP's energies for the supercells, and not our DFT code's. The cells weren't relaxed again in our DFT code, which would usually change the energies only slightly. A capture's relaxation and emission peak are more sensitive to that."}, "notes": ["Charges from +1 to −1 were calculated, in a supercell of 64 atoms whose images lie 10.5 Å apart. There, at one mean-value k-point, away from Γ, VASP relaxed twelve defect structures with PBEsol, and then, with r²SCAN+rVV10, the best at each charge that the defect held. A relaxation stops, often at its first step in the second functional, once it is predicted to gain under 4 meV more in the first or 8 meV in the second, and that gain is counted. One that runs out of steps may have up to 50 meV left. The size correction (after Kumagai and Oba) uses a static permittivity of 8.1 to 11.7 by axis.", "The remaining notes are on the crystal's structure and ground state.", "The gap in r²SCAN+rVV10 is typically 20 to 30% too narrow, by our tests."], "caution": "Some of these results are doubtful; see the notes after them.", "structure": {"cell": {"a": 5.054, "b": 5.268, "c": 4.739}, "sites": [["Ge", "4a", 0.0372, 0.22, 0], ["O", "4a", 0.1232, 0.0951, 0.369]], "relaxed_in": "r²SCAN+rVV10", "starting_structure": "a guess, made by putting other elements into another crystal's structure, and relaxing or resizing it with learned potentials"}, "values": {"host_band_gap_eV": 2.71, "stable_charges": [1, -1], "further_charges_may_be_stable": true, "transition_levels": [{"charges": "+1/-1", "above_valence_band_eV": 1.63, "below_conduction_band_eV": 1.08}], "formation_energy_with_fermi_level_at_valence_band_top_eV": {"+1": 0.53, "0": 2.19, "-1": 3.79}, "formation_energy_with_fermi_level_in_mid_gap_eV": 1.89, "growth_for_these_energies": {"favours_the_defect": "most", "chemical_potentials_from_elements_at_0_K_eV": {"Cl": -1.44, "O": -2.85}, "in_equilibrium_with": ["the phases into which the crystal would decompose, in its place", "elemental Ge", "solid GeO₂ from the Materials Project", "solid GeCl₄ from the Materials Project"]}, "capture_of_a_carrier": {"charge_before": -1, "captures": "hole", "zero_phonon_line_eV": 1.61, "relaxation_energy_eV": 0.72, "mean_phonon_energy_meV": 30, "huang_rhys_factor": null, "classical_barrier_to_nonradiative_capture_eV": 0.27, "emission_peak_if_radiative_eV": 0.88, "emission_width_at_300_K_eV": 0.48}}, "ground_state": {"method": "r²SCAN+rVV10", "program": "our DFT code", "energy_above_hull_meV_per_atom": 170, "magnetic_order": "none"}, "notes_on_the_results": {"notes": ["Aligned by the mean electrostatic potential, HSE06's valence-band top lies 0.26 eV below r²SCAN+rVV10's, and its conduction-band bottom 0.29 eV above r²SCAN+rVV10's, whose gap is 2.16 eV with the supercell's settings. Unless it is said below, a deep level stays put while those edges move, so its depth changes by that edge's shift.", "The formation energies and levels are from single points in our DFT code with r²SCAN+rVV10, at the same k-point, on the structures that VASP relaxed: the perfect cell's and the defect's at charges of +1, 0 and −1, and also as the trapped electron distorts it. The elements' energies are our DFT code's too, as the chemical potentials are. The structures, the spins, the orbitals that decide which states count and the relaxation that follows a capture are VASP's. So are r²SCAN's own gap and band edges above.", "The level (+1/−1) takes more than one electron at once, but there the charge 0 lies 0.02 eV higher, so near that a negative U isn't shown.", "At a charge of +1, it has 4 Ge at 2.48 to 2.97 Å and 3 O at 2.86 to 2.95 Å, where O had 4 Ge at 1.92 to 3.09 Å and 3 O at 2.70 Å, and lies 0.6 Å off the site. At a charge of −1, it has 2 Ge at 2.38 to 2.44 Å and 1 O at 2.87 Å, where O had 3 Ge at 1.92 to 1.95 Å and 1 O at 2.72 Å (of which 1 Ge is now 3.31 Å away), and lies 0.4 Å off the site, and one Ge atom has moved 1.3 Å away from the defect's site.", "These energies put the crystal 170 meV per atom above its competing phases of other formulas, so it is taken as level with them, which narrows the chemical potentials' range or fixes them.", "At a charge of −1 the defect can capture a hole from the valence-band top, which frees 1.61 eV. The atoms then move, by 10.2 amu^½ Å in mass-weighted distance, and give 0.72 eV to phonons, so the emission peaks at 0.88 eV. Of that relaxation, 0.13 eV is the correction for the cell's size, mostly for the ions' polarisation beyond it. The motion and its forces are only those within the cell. By the forces that set off that motion, the phonons' mean energy is 30 meV, and so the Huang–Rhys factor is 24. That makes the band 0.35 eV wide at half its height in the cold, and 0.48 eV at 300 K. The two states' parabolas cross 0.27 eV up, which is the classical barrier to capture without light. Any error in HSE06's gap passes into these energies. This capture is at the level (0/−1), 1.61 eV above the valence-band top and 1.10 eV below the conduction-band bottom. That isn't among the levels above, since the state at a charge of 0 misses being stable by 0.02 eV where it comes nearest. In that state, with one unpaired electron and 45% of the atoms' spin on one Ge, it has 2 Ge at 2.41 Å and 1 O at 2.87 Å, where O had 3 Ge at 1.92 to 1.95 Å and 1 O at 2.69 Å (of which 1 Ge is now 3.11 Å away), and lies 0.6 Å off the site, and 2 Ge atoms have moved 0.6 to 0.7 Å away from the defect's site. Stiff modes rule the phonons' mean energy, and far softer ones the atoms' motion, so that Huang–Rhys factor can't be trusted. In our tests in GaN, this method's emission peaks were 0.15 to 0.9 eV too low.", "Cl₂ and O₂ are taken as no richer than at 1000 K and 1 bar, and all else is at 0 K. No growth is in equilibrium with so unstable a crystal. Its own atoms' chemical potentials are on average 0.17 eV higher than those that are used, and one element's may be many times that, which would shift the formation energies, but not the levels.", "Only the nearest neighbours are listed, so longer bonds may be left out. HSE06 often makes so wide a gap too narrow, by a few tenths of an eV or, in the widest, by over 2 eV, so levels may lie further from one edge or both than is given, and one just inside the true gap may be missed. The edges' error also passes into the formation energies of charged states, and of those with a shallow or localised carrier."]}, "run_times": {"this_property": ["Our DFT code, r²SCAN single point, 2 runs (8 atoms): 8 s (96 k-points) and 16 s (300 k-points) on 4 vCPUs (AMD EPYC).", "Our DFT code, r²SCAN single point with band energies, 2 runs (8 atoms, 96 k-points): 10 s (bands at 21 k-points) and 19 s (bands at 114 k-points) on 4 vCPUs (AMD EPYC).", "Our DFT code, HSE06 single point with band energies (8 atoms, 5×5×5 k-mesh, bands at 2 k-points): 34 s on 16 vCPUs (AMD EPYC).", "Our DFT code, r²SCAN single point with band energies (8 atoms, 192 k-points, bands at 4 k-points): 9 s on 4 vCPUs (AMD EPYC).", "Our DFT code, r²SCAN DFPT Γ-point phonons, permittivity and Born charges with their ground state (8 atoms, 108 k-points, further k-points of its own for the field's response): 20 s on 16 vCPUs (AMD EPYC).", "pydefect, finite-size charge corrections, 18 runs: 2 to 4 s each on 4 vCPUs, summing to 46 s.", "Our DFT code, r²SCAN+rVV10 single point, 5 runs (64 atoms, 1 k-point): from 18 s (charged cell) to 43 s (spin-polarised) on 4 vCPUs (Intel Xeon), summing to 2.0 min.", "Our DFT code, r²SCAN+rVV10 single point with band energies, 2 runs (8 atoms, 192 k-points): 9 s (bands at 18 k-points) and 17 s (bands at 4 k-points) on 4 vCPUs (Intel Xeon).", "Its runs, timed or not, include those on the perfect crystal, and any on an element, but not those behind its hull of competing phases."]}}